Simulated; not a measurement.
{"formula": "La2MgO4", "space_group": "I4/mmm", "property": "infrared spectrum", "method": {"name": "r²SCAN, from the harmonic vibrations at Γ and the Born charges", "program": "dft", "known_error": "In our tests of r²SCAN on 200 measured infrared and Raman lines of 41 crystals, half of the frequencies were within 1.6% and nine in ten within 7%, soft ones worst, but no intensity was compared with a measurement."}, "notes": ["By symmetry, the optical modes are 2A1g + 2Eg, seen in Raman spectra alone; 3A2u + 4Eu, seen in infrared spectra alone; and B2u, seen in neither.", "Only a few kinds of bond are examined in naming a mode's motion, so it may also stretch others.", "The lines are at their harmonic, transverse frequencies. Stability away from Γ wasn't calculated. Intensities are areas, averaged over directions and for a mole of the formula as it's written. A relative one has the largest as 100, and is null where symmetry forbids the line. Brackets give the direction of the field that is absorbed. Only the main shares of the kinetic energy are given.", "The remaining notes are on the crystal's structure and ground state.", "The gap in r²SCAN is typically 20 to 30% too narrow, by our tests."], "caution": "Some of these results are doubtful; see the notes after them.", "values": {"infrared_active_lines": 7, "strongest_line_cm-1": 102, "its_intensity_km_per_mol": 1731, "total_intensity_km_per_mol": 6039, "highest_polar_longitudinal_frequency_cm-1": 743, "lines": [{"frequency_cm-1": 70, "symmetry": "Eg", "relative_intensity": null, "raman_active": true, "kinetic_energy": "La 92%"}, {"frequency_cm-1": 102, "symmetry": "Eu (⊥ c)", "relative_intensity": 100, "raman_active": false, "kinetic_energy": "O 82%, La 15%"}, {"frequency_cm-1": 207, "symmetry": "A2u (∥ c)", "relative_intensity": 88, "raman_active": false, "kinetic_energy": "O 65%, La 23%"}, {"frequency_cm-1": 234, "symmetry": "Eg", "relative_intensity": null, "raman_active": true, "kinetic_energy": "O 92%"}, {"frequency_cm-1": 236, "symmetry": "A1g", "relative_intensity": null, "raman_active": true, "kinetic_energy": "La 100%"}, {"frequency_cm-1": 240, "symmetry": "B2u", "relative_intensity": null, "raman_active": false, "kinetic_energy": "O 100%"}, {"frequency_cm-1": 244, "symmetry": "Eu (⊥ c)", "relative_intensity": 21, "raman_active": false, "kinetic_energy": "O 73%, Mg 18%"}, {"frequency_cm-1": 246, "symmetry": "A2u (∥ c)", "relative_intensity": 58, "raman_active": false, "kinetic_energy": "Mg 78%, O 22%", "motion": "stretches Mg–O"}, {"frequency_cm-1": 403, "symmetry": "Eu (⊥ c)", "relative_intensity": 56, "raman_active": false, "kinetic_energy": "O 56%, Mg 44%"}, {"frequency_cm-1": 435, "symmetry": "A1g", "relative_intensity": null, "raman_active": true, "kinetic_energy": "O 100%", "motion": "stretches Mg–O"}, {"frequency_cm-1": 548, "symmetry": "A2u (∥ c)", "relative_intensity": 2, "raman_active": false, "kinetic_energy": "O 96%"}, {"frequency_cm-1": 715, "symmetry": "Eu (⊥ c)", "relative_intensity": 23, "raman_active": false, "kinetic_energy": "O 71%, Mg 29%", "motion": "stretches Mg–O"}]}, "structure": {"cell": {"a": 3.892, "c": 12.539}, "sites": [["La", "4e", 0, 0, 0.363], ["Mg", "2a", 0, 0, 0], ["O", "4c", 0, 0.5, 0], ["O", "4e", 0, 0, 0.1773]], "relaxed_in": "r²SCAN", "starting_structure": "a calculated one from the Alexandria database"}, "ground_state": {"method": "r²SCAN", "program": "dft", "energy_above_hull_meV_per_atom": 42, "magnetic_order": "none"}, "notes_on_the_results": {"notes": ["The second strongest line, at 207 cm⁻¹, is 88% as strong as the strongest, so a small error could make them change places.", "The Born charges, as means over directions and each element's atoms, are 4.13 for La, 1.92 for Mg and −2.55 for O. A line's dipole needn't follow from the mean Born charges, since their principal values run from −3.12 to −1.87 for O.", "The remaining notes are on the crystal's structure and ground state.", "Another structure of this formula, one from the Materials Project in space group Cmce, lies 7 meV per atom below the crystal."]}, "run_times": {"this_property": ["r²SCAN DFPT Γ-point phonons, permittivity and Born charges with their ground state (7 atoms, 147 k-points, further k-points of its own for the field's response): 31 s on 4 vCPUs (AMD EPYC)."]}}